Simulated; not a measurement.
{"series": "Ni through openings in graphene", "what_changes": "the opening", "about": "These values are gathered from the members' own records, and the series may have further members that aren't given here. A pair of members is compared in the methods that have both. The methods disagree on it if two put it in opposite orders, each by more than any stated margin, and it's otherwise too close to tell if one is within that margin. Signs are counted likewise. A percentage is null where the mean size is within the margin. Agreement between methods doesn't show that they're right.", "quantities": [{"quantity": "the barrier for one neutral atom to pass through, from where it lands on the upper face (0 where it falls into the opening; a low one can hide a deep trap, as it leaves out the energy to get away), in eV", "methods_and_checks": ["Plane-wave PAW DFT in our DFT code, on a neutral, free-standing sheet. r²SCAN+rVV10 (in TaS₂ and NbS₂, rev-vdW-DF2) relaxed the minima and paths, which the learned potential PET-MAD-S 1.6 proposed, and the other functionals are single points at its structures. The barriers are unchecked, as we found no measured one for a metal's passage through a known opening. Against related measurements, mostly on supported sheets or bulk crystals, r²SCAN+rVV10 missed two of our marks. Taking a top under the free atom's energy plus 0.3 eV as passable, it gave 4 of 5 reported outcomes (3 of them inferred with DFT's help), but not the only one that was blocked, Au at bilayer silica. For K on graphene it gave a binding 46% (0.46 eV) stronger, and a height just over 7% lower, than those on graphite, against marks of 25% and 7%. It met our marks on 6 bond lengths in graphene's holes (1.2% off on average; 4 are EXAFS fits of N-doped carbon powders) and on adatoms' sites and magnetism (5 of 6 right, but not Co's site). The search can miss a lower path or minimum. A second one, with other random starts and twice the effort, moved 5 of 58 random cases' barriers by over 0.1 eV: one down by 0.4 eV (53%), and four up by 8 to 14%. Another learned potential led DFT to a barrier over 0.1 eV lower in 2 of 27 (by 4 to 5%), and to such a deeper minimum in 1 of 28 (by 7% of its binding). Cells about twice as large moved 10 barriers by 0.05 eV on average (1.5% of their mean, but 45% of the smallest), and their binding energies by up to 7%, though the cases that depend most on the k-mesh weren't among them. In 4 cases VASP, on the same structures, differed by up to 0.02 eV in the barrier (at most 8%) and up to 0.13 eV in the binding energy (29% of that one)."], "members": [{"member": "a 21.8° tilt boundary of pentagons and heptagons", "r²SCAN+rVV10": 3.79, "HSE06+rVV10": 4.24, "rev-vdW-DF2": 3.77, "RPBE": 3.64}, {"member": "a Stone–Wales defect", "r²SCAN+rVV10": 2.88, "HSE06+rVV10": 3.54, "rev-vdW-DF2": 3.08, "RPBE": 3.24}, {"member": "no defect", "r²SCAN+rVV10": 8.36, "HSE06+rVV10": 9.19, "rev-vdW-DF2": 8.19, "RPBE": 7.92}, {"member": "a single C vacancy", "note": "In r²SCAN+rVV10 the opening holds the atom 5.5 eV more tightly than the perfect sheet does, so getting away costs more than passing.", "r²SCAN+rVV10": 1.96, "HSE06+rVV10": 2.18, "rev-vdW-DF2": 1.93, "RPBE": 2.02}, {"member": "a single C vacancy whose 3 rim atoms are replaced by N", "note": "In r²SCAN+rVV10 the opening holds the atom 3.6 eV more tightly than the perfect sheet does, so getting away costs more than passing.", "r²SCAN+rVV10": 1.22, "HSE06+rVV10": 1.48, "rev-vdW-DF2": 0.99, "RPBE": 1.19}, {"member": "a divacancy", "note": "From above the atom relaxes as far as it does from below, so no barrier was found on the way in. What holds it back is the depth of its minimum. In r²SCAN+rVV10 the opening holds the atom 5.3 eV more tightly than the perfect sheet does, so getting away costs more than passing.", "r²SCAN+rVV10": 0.0}, {"member": "a divacancy rebuilt as three pentagons and three heptagons", "r²SCAN+rVV10": 2.1, "HSE06+rVV10": 2.89, "rev-vdW-DF2": 2.45, "RPBE": 2.94}, {"member": "a divacancy whose 4 rim atoms are replaced by N", "note": "From above the atom relaxes as far as it does from below, so no barrier was found on the way in. What holds it back is the depth of its minimum. In r²SCAN+rVV10 the opening holds the atom 6.7 eV more tightly than the perfect sheet does, so getting away costs more than passing.", "r²SCAN+rVV10": 0.0}, {"member": "a divacancy whose 4 rim atoms are replaced by N and O in turn", "note": "From above the atom relaxes as far as it does from below, so no barrier was found on the way in. What holds it back is the depth of its minimum. In r²SCAN+rVV10 the opening holds the atom 3.2 eV more tightly than the perfect sheet does, so getting away costs more than passing.", "r²SCAN+rVV10": 0.0}, {"member": "a divacancy whose 4 rim atoms are replaced by O", "note": "From above the atom relaxes as far as it does from below, so no barrier was found on the way in. What holds it back is the depth of its minimum. Another drop stopped further out, at a height of 1.9 Å and 0.3 eV higher in r²SCAN+rVV10, and the hop in from there wasn't climbed. In r²SCAN+rVV10 the opening holds the atom 0.8 eV more tightly than the perfect sheet does, so getting away costs more than passing.", "r²SCAN+rVV10": 0.0}, {"member": "a divacancy whose 4 rim atoms each carry one H", "note": "A trap lies on the path, out of which the atom has to climb about 0.9 eV in r²SCAN+rVV10, more than the barrier from above. In r²SCAN+rVV10 the opening holds the atom 1.1 eV more tightly than the perfect sheet does, so getting away costs more than passing.", "r²SCAN+rVV10": 0.32, "HSE06+rVV10": 0.45, "rev-vdW-DF2": 0.33, "RPBE": 0.34}, {"member": "a trivacancy", "note": "From above the atom relaxes as far as it does from below, so no barrier was found on the way in. What holds it back is the depth of its minimum. In r²SCAN+rVV10 the opening holds the atom 5.7 eV more tightly than the perfect sheet does, so getting away costs more than passing.", "r²SCAN+rVV10": 0.0}, {"member": "a four-atom hole (one C and its three neighbours)", "note": "From above the atom relaxes as far as it does from below, so no barrier was found on the way in. What holds it back is the depth of its minimum. Another drop stopped further out, at a height of 1.5 Å and 2.0 eV higher in r²SCAN+rVV10, and the hop in from there wasn't climbed. In r²SCAN+rVV10 the opening holds the atom 3.3 eV more tightly than the perfect sheet does, so getting away costs more than passing.", "r²SCAN+rVV10": 0.0}, {"member": "a four-atom hole (one C and its three neighbours) whose 6 rim atoms each carry one H", "note": "In r²SCAN+rVV10 the opening holds the atom 1.1 eV more tightly than the perfect sheet does, so getting away costs more than passing.", "r²SCAN+rVV10": 0.57, "HSE06+rVV10": 0.6, "rev-vdW-DF2": 0.54, "RPBE": 0.57}, {"member": "a six-atom hole (one ring)", "note": "From above the atom relaxes as far as it does from below, so no barrier was found on the way in. What holds it back is the depth of its minimum. In r²SCAN+rVV10 the opening holds the atom 4.9 eV more tightly than the perfect sheet does, so getting away costs more than passing.", "r²SCAN+rVV10": 0.0}, {"member": "a six-atom hole (one ring) whose 6 rim atoms are replaced by N", "note": "From above the atom relaxes as far as it does from below, so no barrier was found on the way in. What holds it back is the depth of its minimum. In r²SCAN+rVV10 the opening holds the atom 3.3 eV more tightly than the perfect sheet does, so getting away costs more than passing.", "r²SCAN+rVV10": 0.0}, {"member": "a six-atom hole (one ring) whose 6 rim atoms are replaced by O", "note": "In r²SCAN+rVV10 the cell's moment is 0 μB at the upper landing and 2 at the top, so the barrier assumes that the spin changes freely on the way. The program couldn't confirm that the top is a first-order saddle.", "r²SCAN+rVV10": 1.03, "HSE06+rVV10": 0.66, "rev-vdW-DF2": 1.41, "RPBE": 1.26}, {"member": "a six-atom hole (one ring) whose 6 rim atoms each carry one F", "note": "A trap lies on the path, out of which the atom has to climb about 3.0 eV in r²SCAN+rVV10, more than the barrier from above.", "r²SCAN+rVV10": 0.96, "HSE06+rVV10": 1.03, "rev-vdW-DF2": 1.18, "RPBE": 1.29}, {"member": "a six-atom hole (one ring) whose 6 rim atoms each carry one H", "r²SCAN+rVV10": 0.87, "HSE06+rVV10": 0.78, "rev-vdW-DF2": 0.88, "RPBE": 0.94}], "agreement": {"margin": 0.1, "all methods": {"on_each_member's_sign": {"agree": 11, "disagree": 0}, "on_each_pair's_order": {"agree": 49, "disagree": 4, "too_close_to_tell": 2}}, "HSE06+rVV10 against r²SCAN+rVV10": {"on_each_member's_sign": {"agree": 11, "disagree": 0}, "on_each_pair's_order": {"agree": 51, "disagree": 1, "too_close_to_tell": 3}, "mean_difference": 0.271, "mean_absolute_difference_as_percent_of_the_mean_size": 16.2, "mean_absolute_difference_in_changes_between_members_as_percent_of_their_mean_size": 19.7}, "rev-vdW-DF2 against r²SCAN+rVV10": {"on_each_member's_sign": {"agree": 11, "disagree": 0}, "on_each_pair's_order": {"agree": 51, "disagree": 2, "too_close_to_tell": 2}, "mean_difference": 0.0627, "mean_absolute_difference_as_percent_of_the_mean_size": 6.9, "mean_absolute_difference_in_changes_between_members_as_percent_of_their_mean_size": 10.2}, "RPBE against r²SCAN+rVV10": {"on_each_member's_sign": {"agree": 11, "disagree": 0}, "on_each_pair's_order": {"agree": 51, "disagree": 0, "too_close_to_tell": 4}, "mean_difference": 0.117, "mean_absolute_difference_as_percent_of_the_mean_size": 10.5, "mean_absolute_difference_in_changes_between_members_as_percent_of_their_mean_size": 16.1}}}, {"quantity": "the atom's binding energy in the deepest minimum that was found at the opening with the sheet's atoms in their places, from the free atom (positive where it binds), in eV", "methods_and_checks": ["Plane-wave PAW DFT in our DFT code, on a neutral, free-standing sheet. r²SCAN+rVV10 (in TaS₂ and NbS₂, rev-vdW-DF2) relaxed the minima and paths, which the learned potential PET-MAD-S 1.6 proposed, and the other functionals are single points at its structures. The barriers are unchecked, as we found no measured one for a metal's passage through a known opening. Against related measurements, mostly on supported sheets or bulk crystals, r²SCAN+rVV10 missed two of our marks. Taking a top under the free atom's energy plus 0.3 eV as passable, it gave 4 of 5 reported outcomes (3 of them inferred with DFT's help), but not the only one that was blocked, Au at bilayer silica. For K on graphene it gave a binding 46% (0.46 eV) stronger, and a height just over 7% lower, than those on graphite, against marks of 25% and 7%. It met our marks on 6 bond lengths in graphene's holes (1.2% off on average; 4 are EXAFS fits of N-doped carbon powders) and on adatoms' sites and magnetism (5 of 6 right, but not Co's site). The search can miss a lower path or minimum. A second one, with other random starts and twice the effort, moved 5 of 58 random cases' barriers by over 0.1 eV: one down by 0.4 eV (53%), and four up by 8 to 14%. Another learned potential led DFT to a barrier over 0.1 eV lower in 2 of 27 (by 4 to 5%), and to such a deeper minimum in 1 of 28 (by 7% of its binding). Cells about twice as large moved 10 barriers by 0.05 eV on average (1.5% of their mean, but 45% of the smallest), and their binding energies by up to 7%, though the cases that depend most on the k-mesh weren't among them. In 4 cases VASP, on the same structures, differed by up to 0.02 eV in the barrier (at most 8%) and up to 0.13 eV in the binding energy (29% of that one)."], "members": [{"member": "a 21.8° tilt boundary of pentagons and heptagons", "r²SCAN+rVV10": 1.48, "HSE06+rVV10": 0.82, "rev-vdW-DF2": 1.73, "RPBE": 0.99}, {"member": "a Stone–Wales defect", "r²SCAN+rVV10": 1.61, "HSE06+rVV10": 1.04, "rev-vdW-DF2": 1.92, "RPBE": 1.24}, {"member": "no defect", "r²SCAN+rVV10": 1.19, "HSE06+rVV10": 0.57, "rev-vdW-DF2": 1.51, "RPBE": 0.75}, {"member": "a single C vacancy", "r²SCAN+rVV10": 6.65, "HSE06+rVV10": 5.88, "rev-vdW-DF2": 6.73, "RPBE": 5.87}, {"member": "a single C vacancy whose 3 rim atoms are replaced by N", "r²SCAN+rVV10": 4.83, "HSE06+rVV10": 4.47, "rev-vdW-DF2": 4.52, "RPBE": 3.69}, {"member": "a divacancy", "r²SCAN+rVV10": 6.5, "HSE06+rVV10": 5.7, "rev-vdW-DF2": 6.05, "RPBE": 4.96}, {"member": "a divacancy rebuilt as three pentagons and three heptagons", "r²SCAN+rVV10": 2.23, "HSE06+rVV10": 1.98, "rev-vdW-DF2": 2.39, "RPBE": 1.73}, {"member": "a divacancy whose 4 rim atoms are replaced by N", "r²SCAN+rVV10": 7.89, "HSE06+rVV10": 7.25, "rev-vdW-DF2": 7.8, "RPBE": 6.74}, {"member": "a divacancy whose 4 rim atoms are replaced by N and O in turn", "r²SCAN+rVV10": 4.38, "HSE06+rVV10": 3.92, "rev-vdW-DF2": 4.09, "RPBE": 3.02}, {"member": "a divacancy whose 4 rim atoms are replaced by O", "note": "In its deepest minimum the guest has opened a bond of the sheet, and pushed one O 1.7 Å from its site. That minimum still counts, as each atom keeps at least half of its bonds.", "r²SCAN+rVV10": 1.95, "HSE06+rVV10": 1.23, "rev-vdW-DF2": 1.78, "RPBE": 1.08}, {"member": "a divacancy whose 4 rim atoms each carry one H", "r²SCAN+rVV10": 2.25, "HSE06+rVV10": 1.33, "rev-vdW-DF2": 2.33, "RPBE": 1.44}, {"member": "a trivacancy", "r²SCAN+rVV10": 6.89, "HSE06+rVV10": 6.13, "rev-vdW-DF2": 6.78, "RPBE": 5.74}, {"member": "a four-atom hole (one C and its three neighbours)", "r²SCAN+rVV10": 4.48, "HSE06+rVV10": 3.74, "rev-vdW-DF2": 4.27, "RPBE": 3.28}, {"member": "a four-atom hole (one C and its three neighbours) whose 6 rim atoms each carry one H", "r²SCAN+rVV10": 2.29, "HSE06+rVV10": 1.73, "rev-vdW-DF2": 2.68, "RPBE": 1.93}, {"member": "a six-atom hole (one ring)", "r²SCAN+rVV10": 6.06, "HSE06+rVV10": 5.53, "rev-vdW-DF2": 6.88, "RPBE": 6.22}, {"member": "a six-atom hole (one ring) whose 6 rim atoms are replaced by N", "r²SCAN+rVV10": 4.5, "HSE06+rVV10": 4.12, "rev-vdW-DF2": 4.44, "RPBE": 3.8}, {"member": "a six-atom hole (one ring) whose 6 rim atoms are replaced by O", "note": "In its deepest minimum the guest has opened a bond of the sheet, and pushed one O 1.6 Å from its site. That minimum still counts, as each atom keeps at least half of its bonds. The program couldn't confirm that the top is a first-order saddle.", "r²SCAN+rVV10": 1.4, "HSE06+rVV10": 0.79, "rev-vdW-DF2": 1.45, "RPBE": 0.73}, {"member": "a six-atom hole (one ring) whose 6 rim atoms each carry one F", "note": "In r²SCAN+rVV10 a minimum with an atom of the sheet out of its place lies 2.08 eV deeper.", "r²SCAN+rVV10": 1.55, "HSE06+rVV10": 0.92, "rev-vdW-DF2": 1.85, "RPBE": 1.15}, {"member": "a six-atom hole (one ring) whose 6 rim atoms each carry one H", "r²SCAN+rVV10": 1.45, "HSE06+rVV10": 0.74, "rev-vdW-DF2": 1.79, "RPBE": 1.15}], "agreement": {"margin": 0.1, "all methods": {"on_each_member's_sign": {"agree": 19, "disagree": 0}, "on_each_pair's_order": {"agree": 148, "disagree": 8, "too_close_to_tell": 15}}, "HSE06+rVV10 against r²SCAN+rVV10": {"on_each_member's_sign": {"agree": 19, "disagree": 0}, "on_each_pair's_order": {"agree": 159, "disagree": 0, "too_close_to_tell": 12}, "mean_difference": -0.615, "mean_absolute_difference_as_percent_of_the_mean_size": 16.8, "mean_absolute_difference_in_changes_between_members_as_percent_of_their_mean_size": 7.4}, "rev-vdW-DF2 against r²SCAN+rVV10": {"on_each_member's_sign": {"agree": 19, "disagree": 0}, "on_each_pair's_order": {"agree": 150, "disagree": 3, "too_close_to_tell": 18}, "mean_difference": 0.0742, "mean_absolute_difference_as_percent_of_the_mean_size": 6.9, "mean_absolute_difference_in_changes_between_members_as_percent_of_their_mean_size": 13.7}, "RPBE against r²SCAN+rVV10": {"on_each_member's_sign": {"agree": 19, "disagree": 0}, "on_each_pair's_order": {"agree": 149, "disagree": 6, "too_close_to_tell": 16}, "mean_difference": -0.741, "mean_absolute_difference_as_percent_of_the_mean_size": 20.7, "mean_absolute_difference_in_changes_between_members_as_percent_of_their_mean_size": 19.4}}}]}